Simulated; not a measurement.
{"formula": "MnTe2S6", "space_group": "C2/m", "property": "phonon spectrum", "method": {"name": "harmonic phonons by finite displacements in r²SCAN+rVV10", "program": "The DFT code for the forces and phonopy 4.13 for the interpolation, with our own scripts for the force constants and sums", "known_error": "In our tests of r²SCAN on magnetic insulators, mostly with a U, the highest optical frequency at Γ, without any longitudinal shift, was typically 1% from the measured one and at worst 35% (17 crystals), and the entropy, which lacks the spins' part, up to 22% too low (4)."}, "notes": ["The force constants are from frozen waves at 6 distinct wavevectors, on a superlattice that is at least 7 Å across. The softest waves were calculated again with more k-points.", "The band gap in r²SCAN+rVV10 is too small for Born charges, so the LO–TO splitting is left out near Γ, and the top of each band of modes may be too low. So may the highest frequency, and any gap between the bands may be too wide or not be real.", "The sums over the modes are given whether or not the crystal survives to each temperature, and leave out anharmonicity, thermal expansion and the spins' part.", "An instability between the calculated wavevectors could be missed, as could a weak one to a uniform strain.", "The Debye temperature is that of a Debye spectrum with the same mean frequency, and can lie far from the usual one, which rests on the sound waves.", "Wavevectors q are in the reciprocal axes of the conventional cell.", "The values leave out spin–orbit coupling.", "The remaining notes are on the crystal's structure and ground state.", "r²SCAN+rVV10 can choose the wrong magnetic order, or give one to a crystal that really has none."], "caution": "Some of these results are doubtful; see the notes after them.", "structure": {"cell": {"a": 11.765, "b": 3.617, "c": 10.646, "beta": 114.26}, "sites": [["Mn", "2a", 0, 0, 0], ["Te", "4i", 0.3439, 0, 0.6807], ["S", "4i", 0.0247, 0, 0.7966], ["S", "4i", 0.3275, 0, 0.3898], ["S", "4i", 0.3525, 0, 0.9205]], "relaxed_in": "r²SCAN+rVV10", "starting_structure": "a calculated one from the Alexandria database"}, "values": {"has_imaginary_modes": false, "highest_frequency_cm-1": 369, "optical_frequencies_at_gamma_cm-1": [52, 52, 78, 87, 91, 113, 144, 149, 156, 167, 219, 220, 242, 244, 253, 254, 265, 277, 286, 292, 303, 308, 324, 363], "frequencies_at_zone_boundary_cm-1": {"q = (0, 0, 1/2)": [19, 26, 27, 46, 57, 58, 90, 95, 113, 135, 143, 180, 180, 218, 224, 238, 247, 251, 260, 271, 281, 287, 300, 305, 313, 319, 369], "q = (1, 0, 1/2)": [22, 26, 45, 48, 53, 77, 83, 101, 110, 148, 150, 156, 164, 218, 222, 240, 242, 251, 255, 266, 275, 280, 294, 304, 309, 323, 363], "q = (1/2, 1/2, 0)": [30, 45, 86, 90, 117, 126, 132, 138, 143, 144, 153, 198, 210, 213, 220, 221, 234, 240, 248, 251, 253, 257, 273, 280, 305, 315, 346], "q = (1/2, 1/2, 1/2)": [32, 43, 86, 86, 115, 123, 135, 136, 142, 144, 156, 199, 206, 214, 218, 222, 234, 242, 249, 253, 253, 258, 272, 280, 305, 314, 346], "q = (1, 0, 0)": [34, 37, 41, 46, 63, 65, 87, 89, 117, 141, 148, 169, 177, 218, 226, 235, 244, 247, 263, 267, 277, 279, 298, 307, 318, 321, 361]}, "dispersion_cm-1": {"(ζ, 0, 0)": {"ζ = 0": [0, 0, 0, 52, 52, 78, 87, 91, 113, 144, 149, 156, 167, 219, 220, 242, 244, 253, 254, 265, 277, 286, 292, 303, 308, 324, 363], "ζ = 1/2*": [17, 23, 35, 48, 53, 68, 88, 98, 105, 143, 147, 164, 176, 217, 224, 238, 244, 250, 258, 264, 279, 283, 292, 308, 313, 323, 363], "ζ = 1": [34, 37, 41, 46, 63, 65, 87, 89, 117, 141, 148, 169, 177, 218, 226, 235, 244, 247, 263, 267, 277, 279, 298, 307, 318, 321, 361]}, "(0, ζ, 0)": {"ζ = 0": [0, 0, 0, 52, 52, 78, 87, 91, 113, 144, 149, 156, 167, 219, 220, 242, 244, 253, 254, 265, 277, 286, 292, 303, 308, 324, 363], "ζ = 1/2*": [29, 45, 88, 88, 118, 128, 130, 139, 140, 145, 151, 200, 208, 213, 221, 222, 230, 241, 250, 251, 255, 256, 272, 282, 304, 315, 345], "ζ = 1": [34, 37, 41, 46, 63, 65, 87, 89, 117, 141, 148, 169, 177, 218, 226, 235, 244, 247, 263, 267, 277, 279, 298, 307, 318, 321, 361]}, "(0, 0, ζ)": {"ζ = 0": [0, 0, 0, 52, 52, 78, 87, 91, 113, 144, 149, 156, 167, 219, 220, 242, 244, 253, 254, 265, 277, 286, 292, 303, 308, 324, 363], "ζ = 1/4*": [10, 11, 34, 48, 52, 63, 93, 102, 103, 140, 144, 170, 175, 219, 222, 240, 246, 253, 261, 261, 280, 286, 292, 307, 309, 323, 366], "ζ = 1/2": [19, 26, 27, 46, 57, 58, 90, 95, 113, 135, 143, 180, 180, 218, 224, 238, 247, 251, 260, 271, 281, 287, 300, 305, 313, 319, 369]}}, "density_of_states": {"bin_width_cm-1": 20, "percent_of_modes": [0, 5, 5, 3, 6, 5, 7, 7, 6, 4, 6, 10, 10, 9, 5, 8, 1, 3, 1]}, "mean_frequency_cm-1": 193, "mean_frequency_by_element_cm-1": {"Mn": 222, "Te": 110, "S": 216}, "debye_temperature_of_the_mean_frequency_K": 370, "widest_gap_cm-1": 19, "branch_groups": [{"branches": 26, "range_cm-1": [0, 324], "kinetic_energy_percent": {"S": 68, "Te": 23}}, {"branches": 1, "range_cm-1": [343, 369], "kinetic_energy_percent": {"Mn": 53, "S": 43}}], "zero_point_energy_meV_per_atom": 35.9, "vibrational_free_energy_meV_per_atom": {"50 K": 35, "100 K": 31, "200 K": 14, "298 K": -14, "600 K": -142, "1000 K": -371}, "vibrational_entropy_J_per_K_mol_atoms": {"50 K": 3.9, "100 K": 10.6, "200 K": 22.9, "298 K": 31.7, "600 K": 48.3, "1000 K": 60.9}, "isochoric_heat_capacity_J_per_K_mol_atoms": {"50 K": 6.1, "100 K": 13.9, "200 K": 20.8, "298 K": 22.9, "600 K": 24.4, "1000 K": 24.8}, "isochoric_specific_heat_at_298_K_J_per_g_K": 0.411, "mean_on_site_force_constant_N_per_m": {"Mn": 188, "Te": 137, "S": 98}, "rms_displacement_along_one_axis_at_298_K_Å": null, "rms_displacement_along_one_axis_at_0_K_Å": {"Mn": 0.044, "Te": 0.044, "S": 0.056}, "rms_displacement_by_axis_at_298_K_Å": null}, "ground_state": {"method": "r²SCAN+rVV10", "program": "dft", "energy_above_hull_meV_per_atom": 81, "magnetic_order": "antiferromagnetic"}, "notes_on_the_results": {"notes": ["With so small a gap the electrons are smeared by 0.15 eV, as a metal's are, which can put some of them across it.", "The zone's boundary is listed only where a wave doubles the cell. The softest mode there has 69% of its kinetic energy on S, 19% on Mn and 12% on Te, and moves the atoms mostly along b.", "In the interpolation, a few waves near zero frequency give 11% of the atoms' mass-weighted mean square displacement when warm. So the displacements at 298 K are unsettled and may be far off, and those at 0 K and the sums at 50 to 200 K are less sure than the rest.", "The forces are those of its calculated antiferromagnetic order at 0 K.", "The displacements at 0 K are rough, since they rest on long waves that slide layers, chains or molecules past one another.", "The dispersion's lines are in the reciprocal axes of the conventional cell, and run from Γ up to the wave that doubles the primitive cell. A point with * is interpolated, which is least sure for the lowest branches, and can make a real mode imaginary. On a superlattice under 10 Å across, a low mode with * can be off by half or more, as one was in our test of HfVGe. Here the interpolation may well make the lowest modes too soft. Without the LO–TO splitting, its longitudinal modes may be too low at ζ = 0, and any interpolated point is less sure.", "The remaining notes are on the crystal's structure and ground state.", "Calculated moments can open a gap as narrow as this crystal's in one that is really a metal, as r²SCAN's do in TaSe₂, though a real gap may also be wider."]}, "run_times": {"this_property": ["r²SCAN+rVV10 single point, 102 runs (spin-polarised): from 12 s (18 atoms, 144 k-points) to 4.0 min (18 atoms, 384 k-points) on 16 vCPUs, summing to 2.0 h.", "phonopy, phonon spectrum and thermal properties from given force constants (9 atoms): 1 s on 4 vCPUs (AMD EPYC).", "phonopy, phonon density of states from given force constants (9 atoms): 1 s on 4 vCPUs (AMD EPYC).", "phonopy, phonon dispersion from given force constants (9 atoms): 1 s on 4 vCPUs (AMD EPYC).", "Together these used 32 vCPU-hours."]}}